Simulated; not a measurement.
{"formula": "Li4CrRhO6", "space_group": "P1", "property": "orbital make-up of the electronic states", "method": {"name": "r²SCAN+U (U = 1 eV on Cr), with Löwdin's projections of the states", "program": "our DFT code", "known_error": "In our tests on eleven compounds of Cr to Ni, VASP's U, which acts on other orbitals than our DFT code's, gave the d states 1 to 9 points more of the valence edge, in one made the lowest empty state another band's, and moved the d states' centre up by up to 0.4 eV and the anion's p down by up to 0.6 in the five where those were compared, while another choice of orbitals often changes a share by 10 to 60% of itself."}, "notes": ["Our DFT code projects the states on free atoms' orbitals, made orthogonal by Löwdin's method, and our own script averages over energy, so counts and shares are approximate.", "A shell's centre is the mean energy of the middle 80% of its filled states, over all its element's atoms, and its marks are the means around their 10% and 90% points. Its count includes its share of the bonds, so a formally empty shell has one too.", "What a shell has below the lowest energy that is counted, as in the 2s bands of N, O and F, is left out, so its count can be short.", "Energies are from the valence-band top, and states are counted down to −12 eV. A shell may have gaps between its marks, so its centre is a mean and needn't be a level. Weight in a distant band can pull a mark far out, and the centre too.", "The U lowers the filled states of the shell that it acts on and raises the empty ones, so these figures depend on its size.", "The shares of the highest filled and the lowest empty state are means over any states that are degenerate with them. Those within 0.3 eV can differ, since a flatter band nearby can outweigh that state.", "The rest of the states lies in shells that aren't named, such as most elements' outer s, or in no orbital, as between the atoms. Most metals' empty p shells aren't projected on, so their neighbours' counts and shares take in part of that weight.", "The remaining notes are on the crystal's structure and ground state.", "r²SCAN+U can choose the wrong magnetic order, or give one to a crystal that really has none.", "With a U, an order of the d orbitals can distort a crystal far more than it really does."], "caution": "The crystal's structure or ground state is in some doubt; see the notes after the results.", "structure": {"cell": {"a": 5.006, "b": 5.019, "c": 5.036, "alpha": 70.51, "beta": 80.36, "gamma": 60.82}, "sites": [["Li", "1a", 0, 0, 0], ["Li", "1a", 0.0018, 0.4961, 0.5027], ["Li", "1a", 0.329, 0.3222, 0.0045], ["Li", "1a", 0.6789, 0.6643, 0.0011], ["Cr", "1a", 0.3313, 0.823, 0.503], ["Rh", "1a", 0.6724, 0.167, 0.5026], ["O", "1a", 0.0084, 0.2185, 0.2673], ["O", "1a", 0.0171, 0.7661, 0.7358], ["O", "1a", 0.3498, 0.0638, 0.7286], ["O", "1a", 0.3503, 0.5889, 0.2758], ["O", "1a", 0.6463, 0.4223, 0.7356], ["O", "1a", 0.6465, 0.919, 0.2763]], "relaxed_in": "r²SCAN+U (U = 1 eV on Cr)", "starting_structure": "a calculated one from the Open Quantum Materials Database"}, "values": {"filled_shells": {"Cr 3d": {"electrons_per_atom": 4.0, "centre_eV": -3.38, "lower_mark_eV": -5.9, "upper_mark_eV": -0.6}, "Rh 4d": {"electrons_per_atom": 7.0, "centre_eV": -3.51, "lower_mark_eV": -6.2, "upper_mark_eV": -0.3}, "O 2p": {"electrons_per_atom": 5.0, "centre_eV": -3.49, "lower_mark_eV": -5.8, "upper_mark_eV": -1.2}}, "shares_within_0.3_eV_of_the_valence_band_top_percent": {"O 2p": 46, "Rh 4d": 43, "Cr 3d": 9, "the rest": 3}, "shares_within_0.3_eV_of_the_conduction_band_bottom_percent": {"O 2p": 36, "Rh 4d": 32, "Cr 3d": 28, "the rest": 4}, "shares_of_the_highest_filled_state_percent": {"O 2p": 49, "Rh 4d": 44, "Cr 3d": 5, "the rest": 2}, "shares_of_the_lowest_empty_state_percent": {"O 2p": 38, "Rh 4d": 36, "Cr 3d": 22, "the rest": 4}}, "ground_state": {"method": "r²SCAN+U", "program": "our DFT code", "energy_above_hull_meV_per_atom": 22, "magnetic_order": "antiferromagnetic"}, "notes_on_the_results": {"notes": ["The remaining notes are on the crystal's structure and ground state.", "The crystal's relaxation began in space group C2 with 12 atoms in the primitive cell, and didn't keep that symmetry.", "Against the structure on which the magnetic orders were first compared, the lowest one's relaxation strains the crystal by up to 1.1% and shifts atoms by up to 0.05 Å.", "The electrons with a U may settle in several states, and this is the lowest that a search found in this cell.", "The crystal has moments on Rh, which has no U, and in our tests on such compounds the gap in r²SCAN+U was typically a third of HSE06's.", "The ground state leaves out spin–orbit coupling, which is strong on Rh, and can change or remove the moments, and with them the order and any gap."]}, "run_times": {"this_property": ["Our DFT code, r²SCAN+U single point with density of states (24 atoms, 144 k-points, 924-point k-mesh for the density of states, spin-polarised): 8.5 min on 16 vCPUs (Intel Xeon)."]}}